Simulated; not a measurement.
{"material": "amorphous Ge₁₈Se₂₉Te₂₇S₂₆", "nominal_atomic_percent": {"Ge": 18.0, "S": 26.0, "Se": 29.0, "Te": 27.0}, "how_its_cells_were_made": "A learned potential (a NEP) cooled 6 melts of about 100 atoms (starting temperature 1200 K) at 0.7 K/ps, under 0.3 GPa, and another, PET-MAD, annealed them. VASP, in r²SCAN+rVV10 without spin, then relaxed each glass's atoms and volume at 0 K. The melts were cooled under a load, which was chosen to bring six trial glasses near their measured densities. So fast a quench leaves more disorder than a real glass has, and the composition may really crystallise or unmix.", "cell": "Number 6 of 6. One cell's values scatter about the glass's.", "atoms_in_the_cell": {"Ge": 18, "S": 26, "Se": 29, "Te": 27}, "structure": {"method": "A learned potential's quench, last relaxed in r²SCAN+rVV10 by our DFT code.", "cubic_cell_side_angstrom": 14.6, "positions_angstrom": {"Ge": [[1.89, 9.42, 5.68], [12.86, 5.36, 4.62], [1.53, 0.64, 12.26], [6.66, 12.56, 11.61], [11.34, 5.5, 1.5], [4.12, 12.05, 6.0], [6.58, 6.88, 1.59], [8.03, 3.77, 0.93], [13.72, 8.33, 6.28], [5.59, 0.49, 6.04], [2.86, 11.3, 2.8], [7.52, 1.26, 10.74], [4.91, 0.54, 13.22], [6.1, 12.74, 3.33], [3.63, 6.9, 10.73], [4.64, 7.3, 13.97], [12.1, 8.73, 0.7], [5.44, 9.91, 11.74]], "S": [[12.37, 7.52, 4.69], [2.3, 8.6, 10.18], [13.0, 4.52, 6.68], [6.09, 11.44, 5.14], [13.58, 3.09, 10.45], [5.04, 2.57, 6.64], [11.62, 14.44, 2.61], [7.52, 10.59, 12.22], [1.17, 7.45, 6.54], [2.18, 2.82, 12.23], [4.35, 6.51, 1.43], [9.21, 11.0, 3.34], [10.51, 7.58, 1.79], [11.21, 4.38, 3.47], [4.7, 11.8, 10.8], [2.55, 12.66, 4.53], [12.6, 8.28, 8.23], [4.34, 13.8, 7.36], [2.97, 14.11, 13.58], [2.48, 2.23, 4.07], [6.57, 13.69, 13.55], [8.82, 1.68, 12.5], [14.0, 8.49, 1.88], [7.72, 5.24, 2.63], [3.36, 5.97, 12.74], [0.29, 5.0, 3.66]], "Se": [[2.93, 9.05, 3.59], [5.77, 7.93, 10.47], [7.94, 13.64, 9.95], [13.55, 5.3, 0.79], [14.01, 0.25, 13.17], [8.3, 12.75, 2.39], [3.32, 10.33, 7.36], [5.28, 0.34, 3.7], [6.15, 3.81, 14.07], [14.43, 14.22, 4.96], [10.55, 4.75, 10.89], [4.8, 11.85, 1.57], [12.42, 7.65, 13.17], [5.18, 1.59, 11.12], [14.38, 10.47, 5.47], [0.39, 8.11, 11.22], [4.87, 2.1, 0.42], [7.85, 2.86, 8.97], [7.03, 7.17, 13.87], [1.07, 11.75, 1.3], [6.44, 7.47, 4.89], [12.72, 1.35, 7.89], [8.28, 1.62, 1.96], [4.01, 9.55, 13.61], [1.84, 14.53, 10.04], [12.06, 11.1, 0.92], [11.09, 10.63, 6.61], [6.74, 8.77, 2.97], [10.0, 4.44, 14.41]], "Te": [[8.91, 7.67, 8.55], [11.49, 11.37, 11.61], [4.81, 6.74, 7.39], [0.02, 3.97, 12.32], [8.66, 10.08, 7.4], [1.57, 4.02, 5.47], [12.18, 0.77, 5.36], [8.9, 2.14, 4.98], [6.11, 3.75, 4.8], [0.87, 12.22, 10.51], [10.98, 2.21, 11.48], [4.06, 5.92, 4.85], [10.81, 1.49, 1.18], [10.73, 12.34, 4.8], [10.68, 3.95, 7.36], [13.72, 6.65, 9.57], [11.7, 14.02, 9.24], [13.56, 12.12, 8.56], [10.37, 12.19, 13.98], [8.98, 5.88, 6.42], [13.8, 2.52, 0.02], [0.93, 9.44, 0.31], [10.6, 8.78, 11.78], [0.68, 1.04, 3.05], [8.04, 4.75, 10.67], [3.82, 4.84, 9.18], [8.12, 0.08, 6.57]]}}, "density": {"method": "The volume that VASP's r²SCAN+rVV10 gave after the learned potential's quench.", "known_error": "It was about 4% under the measured density in 32 chalcogenide glasses and films.", "g_per_cm3": 4.2}, "thermal_conductivity": {"method": "Calculated by the harmonic theory of Allen and Feldman, in r²SCAN+rVV10 without spin, by our plane-wave PAW DFT code. That relaxed the cell's atoms again at its volume, to 0.003 eV/Å, and found its force constants by perturbation theory, at 300 eV and Γ. They were interpolated to 4×4×4 wavevectors, with the long-ranged forces of the Born charges. A mode's diffusivity sums its couplings to the others by the heat flux, and we gave that sum's delta function a Gaussian's standard deviation of 0.41 meV, which is four spacings of the lower half of the modes. The modes have Bose–Einstein statistics, and the structure is frozen at every temperature. Anharmonicity, the long free paths of sound waves, any electrons' heat and a film's interfaces are left out.", "known_error": "It usually reads low, and it failed its check on changes. For about 35 chalcogenide glasses and films at room temperature, it gave a median of about 0.75 of the measured value, and 0.6 to 1.15 for eight in ten. Most bulk selenides read about 0.7, as did Ge₂Sb₂Te₅, the best-measured film, while one laboratory's films and two Te-rich glasses mostly read high. It followed the changes among bulk Ge–Ga–Se glasses, but among like tellurides it did worse than assuming none. Other temperatures are unchecked, and many such glasses soften or crystallise below 600 K.", "at_300_k_w_per_m_k": 0.133, "along_x_y_and_z_at_300_k_w_per_m_k": [0.144, 0.136, 0.119], "by_temperature_w_per_m_k": {"100 K": 0.121, "150 K": 0.127, "200 K": 0.131, "250 K": 0.132, "300 K": 0.133, "400 K": 0.134, "500 K": 0.135, "600 K": 0.135}}, "dielectric_response": {"method": "Perturbation theory in r²SCAN+rVV10 by our DFT code, on one shifted k-point, with the ions' part from the harmonic modes at Γ. One soft mode can dominate that part in a cell.", "known_error": "These weren't checked against measurements, and defect levels in a quenched cell's gap can inflate them. In 99 chalcogenide cells the electronic constant was a median 6% above that of a method in VASP, and the static one 9%. In this cell, the program warned that the k-points may be too few for this response.", "electronic_dielectric_constant": 9.21, "static_dielectric_constant": 18.2, "mean_born_charges_e": {"Ge": 2.68, "S": -1.45, "Se": -0.97, "Te": 0.65}}, "run_times": ["r²SCAN+rVV10 relaxation, perturbation theory with a field and Allen–Feldman sums in our DFT code (100 atoms): 893 s on 16 vCPUs (AMD EPYC)."]}